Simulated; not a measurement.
{"formula": "Y4RuAu", "space_group": "C2/c", "property": "plasma frequency and Fermi velocity", "method": {"name": "r²SCAN", "program": "The DFT code and BoltzTraP2 26.3.1", "known_error": "In our tests on 28 metals, its plasma frequencies missed the measured ones by 13% in the median and were mostly too high, most of all in the magnets Fe and FeSn, at 1.7 and 2.6 times the measured."}, "notes": ["BoltzTraP2 interpolated the bands from 3807 irreducible k-points. The sums over the Fermi surface are at 300 K, without spin–orbit coupling. The plasma frequency is Drude's, unscreened. All electrons are taken to have one mean free path λ, which isn't calculated. Correlations that make electrons heavier are left out."], "values": {"plasma_frequency_eV": 2.17, "rms_fermi_velocity_1e5_m_per_s": 2.33, "resistivity_times_mean_free_path_1e-16_ohm_m2": 26.2, "lowest_plasma_frequency_eV": 2.01, "highest_plasma_frequency_eV": 2.4, "resistivity_times_mean_free_path_along_best_axis_1e-16_ohm_m2": 21.3, "resistivity_times_mean_free_path_along_worst_axis_1e-16_ohm_m2": 30.5}, "structure": {"cell": {"a": 8.384, "b": 12.258, "c": 6.303, "beta": 104.35}, "sites": [["Y", "8f", 0.101, 0.1712, 0.0328], ["Y", "8f", 0.1999, 0.4224, 0.4285], ["Ru", "4e", 0, 0.0022, 0.25], ["Au", "4e", 0, 0.6293, 0.25]], "relaxed_in": "r²SCAN", "starting_structure": "a calculated one from the Alexandria database"}, "ground_state": {"method": "r²SCAN", "program": "dft", "energy_above_hull_meV_per_atom": 18, "magnetic_order": "none"}, "notes_on_the_results": {"notes": ["The plasma frequency is 2.40 eV along b, 2.08 at 12° from a and 2.01 at 12° from the normal to the ab plane, with a root mean square of 2.17. On their own k-mesh, these sums have 0.87 states per eV and atom at the Fermi level.", "The resistivity times λ is 21.3 × 10⁻¹⁶ Ω m² along b, 28.6 at 21° from c and 30.5 at 6° from [101], with a harmonic mean of 26.2."]}, "run_times": {"this_property": ["r²SCAN single point with band energies, 13 runs (12 atoms, 160 k-points): from 15 s (bands at 77 k-points) to 52 s (bands at 952 k-points) on 16 vCPUs (AMD EPYC), summing to 7.7 min.", "BoltzTraP2, band interpolation and Boltzmann transport, 4 runs (12 atoms): from 3 s (7 bands, 77 irreducible k-points) to 12 s (8 bands, 1,505 irreducible k-points) on 4 vCPUs (AMD EPYC), summing to 22 s.", "BoltzTraP2, band interpolation and Boltzmann transport (12 atoms, 8 bands, 3,807 irreducible k-points): 38 s on 32 vCPUs (AMD EPYC).", "Together these used 2.4 vCPU-hours."]}}